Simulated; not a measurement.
{"formula": "CaPdPtIn5", "space_group": "Imm2", "property": "optical response and colour of a metal", "method": {"name": "r²SCAN", "program": "dft", "known_error": "In our tests on 21 metals, its reflectance near 633 nm missed the measured one by 4 percentage points in the median, but by 19 to 28 in copper, TiN and AuAl₂, and in an earlier test by 38 in VN."}, "notes": ["The spectrum is that of independent particles, without local fields or spin–orbit coupling. The free electrons' damping isn't calculated, but taken as 0.1 eV. The transitions between bands are smeared by 0.1 eV, and their lifetimes, which would smooth peaks and dips, are left out.", "A reflectance is a flat surface's at normal incidence, and the colour is that of its mirror reflection in daylight. They and ε are means over polarisations. The film is free-standing and has that mean ε, and the sunlight is AM1.5G. The sphere is far smaller than the wavelength, and a value for a range is a mean over photon energy.", "The lowest plasmon is taken as the first energy at which ε₁ rises through zero with an ε₂ under 2, or under 5 if that zero is sharp. The strongest peak of energy loss can lie far higher. Over 8 eV ε₁ often grazes zero, so the plasmon can be many eV wide, and another zero could have counted. Its energy hasn't been tested against measurement."], "values": {"unscreened_plasma_energy_of_free_electrons_eV": 4.82, "least_unscreened_plasma_energy_over_polarisations_eV": 4.5, "polarisation_of_plasmon_and_onset": "along a", "lowest_plasmon_eV": 12.17, "interband_onset_eV": null, "reflectance_percent": {"450 nm": 60, "550 nm": 65, "633 nm": 68, "650 nm": 68}, "permittivity_at_633_nm": {"ε1": -12, "ε2": 22}, "interband_ε2": {"0.5 eV": 41, "0.75 eV": 40, "1 eV": 51, "1.25 eV": 38, "1.5 eV": 35, "2 eV": 21, "3 eV": 11, "5 eV": 4.7}, "plasmonic_quality_−ε1/ε2_at_633_nm": 0.57, "colour_CIELAB": {"L*": 84, "a*": 0, "b*": 4, "C*": 4}, "sunlight_absorbed_by_an_opaque_piece_percent": 34, "daylight_through_a_10_nm_film_percent": 22, "width_of_hyperbolic_range_eV": 0.0, "absorption_of_a_small_sphere_in_water_um2_per_um3": {"400 to 700 nm": 17, "700 to 1350 nm": 3.7}, "mean_interband_ε2_from_800_to_2500_nm": 41}, "structure": {"cell": {"a": 4.252, "b": 8.154, "c": 10.588}, "sites": [["Ca", "2a", 0, 0, 0], ["Pd", "2b", 0, 0.5, 0.239], ["Pt", "2b", 0, 0.5, 0.7382], ["In", "2b", 0, 0.5, 0.99], ["In", "4d", 0, 0.197, 0.3381], ["In", "4d", 0, 0.195, 0.6404]], "relaxed_in": "r²SCAN", "starting_structure": "a calculated one from the Open Quantum Materials Database"}, "ground_state": {"method": "r²SCAN", "program": "dft", "energy_above_hull_meV_per_atom": 74, "magnetic_order": "none"}, "notes_on_the_results": {"notes": ["The free electrons' plasma energy is 4.82 eV (5.3 along a, 4.5 along b and 4.6 along c). The plasmon is given for light polarised along a, where the crystal conducts best. With the transitions between bands, the lowest plasmon lies at 12.17 eV, where that polarisation's ε₁ rises through zero and ε₂, with the free electrons' part, is 0.66.", "Up to 8 eV, the mean ε₂ of the transitions between bands has a local peak of 51 at 1.0 eV. For light polarised along a, the ε₂ of the transitions between bands is already over 1 at 0.3 eV, the lowest energy that is looked at, so no onset is given. A clear window, in which it stays under 1 just above the plasmon, is looked for only where the plasmon lies under 5 eV.", "At 633 nm, depending on the polarisation, it reflects 66% along a, 68% along b and 70% along c, a contrast of 4 points.", "The absorption of a small sphere of it in water has no strong, clear peak between 0.5 and 5 eV, but rises to 113 μm² per μm³ by 5 eV. The sphere's plasmon needs ε₁ near −3.5 and a small ε₂.", "From 0.67 eV to 1.01 eV, ε₁ is negative for one polarisation and positive for another. But to count as hyperbolic it has to be larger in size than ε₂ in both, and no such range is 0.05 eV wide. Within that stretch it comes nearest at 0.87 eV, where ε is −5.6 + 38i along a, 7.8 + 55i along b and −0.02 + 51i along c."]}, "run_times": {"this_property": ["r²SCAN single point with independent-particle optics (8 atoms, 320 k-points, 80-point k-mesh for the optics, 124 bands, k·p interpolation between the k-points): 2.9 min on 4 vCPUs (Intel Xeon)."]}}